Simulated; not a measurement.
{"formula": "ScCo2RhB", "space_group": "P4/mmm", "property": "Bader charges", "method": {"name": "r²SCAN, with Bader's analysis of the density", "program": "our DFT code", "known_error": "In our tests on over 100 crystals, our DFT code's and VASP's mean charges of an element differed by 0.01 e in the median, and by about 0.3 e at most, in perchlorates, where our DFT code's match a calculation with all the electrons."}, "notes": ["A Bader charge is not an oxidation state: in a salt it's usually smaller, and in an alloy it also counts how the atoms share the space.", "Our own script averages the atoms' charges, and gives any maximum of the density on a bond between two like atoms of a non-metal or metalloid to those atoms.", "Electrons between the atoms, as in an electride, count as an atom's unless the density has a maximum there.", "The remaining notes are on the crystal's structure and ground state.", "r²SCAN puts the magnetic metals Cr, Fe and Co too low in energy beside many of their compounds, so one that has been made can seem unstable, most of all where that element is among its competing phases.", "r²SCAN can give a metal moments that are too large, or that the real one lacks, and can choose the wrong order."], "values": {"mean_charges_e": {"Sc": 1.63, "Co": -0.2, "Rh": -0.85, "B": -0.38}, "mean_basin_volumes_Å3": {"Sc": 10.0, "Co": 13.2, "Rh": 18.0, "B": 7.2}}, "structure": {"cell": {"a": 3.895, "c": 4.061}, "sites": [["Sc", "1a", 0, 0, 0], ["Co", "2e", 0, 0.5, 0.5], ["Rh", "1c", 0.5, 0.5, 0], ["B", "1d", 0.5, 0.5, 0.5]], "relaxed_in": "r²SCAN", "starting_structure": "a calculated one from the Alexandria database"}, "ground_state": {"method": "r²SCAN", "program": "our DFT code", "energy_above_hull_meV_per_atom": 118, "magnetic_order": "antiferromagnetic"}, "run_times": {"this_property": ["Our DFT code, r²SCAN single point with Bader charges (10 atoms, 726 k-points, spin-polarised): 2.2 min on 4 vCPUs (Intel Xeon)."]}}